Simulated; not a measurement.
{"formula": "IrNb3S6", "space_group": "P6_322", "property": "orbital make-up of the electronic states", "method": {"name": "r²SCAN, with Löwdin's projections of the states", "program": "our DFT code", "known_error": "In our tests on 61 crystals, our DFT code and VASP agreed within 0.05 eV on a centre and 1 point on a share nine times in ten, but another choice of orbitals often changes a share by 10 to 60% of itself, and typically moves a centre by 0.1 eV, or by 0.3 for an early metal's d and 0.7 for a metal's p."}, "notes": ["Our DFT code projects the states on free atoms' orbitals, made orthogonal by Löwdin's method, and our own script averages over energy, so counts and shares are approximate.", "A shell's centre is the mean energy of the middle 80% of its filled states, over all its element's atoms, and its marks are the means around their 10% and 90% points. Its count includes its share of the bonds, so a formally empty shell has one too.", "Energies are from the Fermi level, and states are counted down to −12 eV, or −17 for Nb 4d and S 3p. A shell may have gaps between its marks, so its centre is a mean and needn't be a level. Weight in a distant band can pull a mark far out, and the centre too.", "Densities of states are of both spins, and are converged to about 5%, except beside narrow peaks and in dips. Those at the Fermi level are averaged over about 0.1 eV, so beside a steep edge they take in its tail.", "The rest of the states lies in shells that aren't named, such as most elements' outer s, or in no orbital, as between the atoms. Most metals' empty p shells aren't projected on, so their neighbours' counts and shares take in part of that weight.", "These states are calculated without spin–orbit coupling, which would split Ir 5d."], "values": {"filled_shells": {"Ir 5d": {"electrons_per_atom": 7.6, "centre_eV": -3.87, "lower_mark_eV": -6.8, "upper_mark_eV": -1.3}, "Nb 4d": {"electrons_per_atom": 4.2, "centre_eV": -3.67, "lower_mark_eV": null, "upper_mark_eV": -0.9}, "S 3p": {"electrons_per_atom": 4.4, "centre_eV": -4.74, "lower_mark_eV": -7.0, "upper_mark_eV": -2.3}}, "states_at_the_fermi_level_per_eV_per_atom": 0.24, "mean_states_per_eV_per_atom_in_ranges_from_the_fermi_level": {"−1.5 to 0 eV": 0.34, "−0.3 to 0 eV": 0.26, "0 to 0.3 eV": 0.36, "0 to 1.5 eV": 0.27}, "shares_at_the_fermi_level_percent": {"Nb 4d": 48, "S 3p": 24, "Ir 5d": 21, "the rest": 8}, "states_at_the_fermi_level_per_eV_per_atom_of_its_element": {"Ir 5d": 0.5, "Nb 4d": 0.38, "S 3p": 0.095}}, "structure": {"cell": {"a": 5.789, "c": 11.943}, "sites": [["Ir", "2c", "1/3", "2/3", 0.25], ["Nb", "2a", 0, 0, 0], ["Nb", "4f", "1/3", "2/3", 0.5033], ["S", "12i", 0.001, 0.3323, 0.8683]], "relaxed_in": "r²SCAN", "starting_structure": "a calculated one from the Open Quantum Materials Database"}, "ground_state": {"method": "r²SCAN", "program": "our DFT code", "energy_above_hull_meV_per_atom": 29, "magnetic_order": "none"}, "notes_on_the_results": {"notes": ["Part of Nb 4d lies far down, among the s bands, which pull its lower mark down to −9.8 eV, so that isn't given as a value.", "Within 1.5 eV of the Fermi level the density of states, per eV and atom and averaged over about 0.1 eV, is highest (0.58) at −1.30 eV. It stays above half of that from −1.98 to −0.98 eV, which reaches beyond those 1.5 eV. Within 1.5 eV of the Fermi level it is lowest (0.043) at +1.35 eV."]}, "run_times": {"this_property": ["Our DFT code, r²SCAN single point with density of states (20 atoms, 147 k-points, 1,014-point k-mesh for the density of states): 46 s on 16 vCPUs (AMD EPYC)."]}}